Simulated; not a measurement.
{"formula": "Fe2Co4Zn2C", "space_group": "I4/mmm", "property": "orbital make-up of the electronic states", "method": {"name": "r²SCAN, with Löwdin's projections of the states", "program": "our DFT code", "known_error": "In our tests on 61 crystals, our DFT code and VASP agreed within 0.05 eV on a centre and 1 point on a share nine times in ten, but another choice of orbitals often changes a share by 10 to 60% of itself, and typically moves a centre by 0.1 eV, or by 0.3 for an early metal's d and 0.7 for a metal's p."}, "notes": ["Our DFT code projects the states on free atoms' orbitals, made orthogonal by Löwdin's method, and our own script averages over energy, so counts and shares are approximate.", "A shell's centre is the mean energy of the middle 80% of its filled states, over all its element's atoms, and its marks are the means around their 10% and 90% points. Its count includes its share of the bonds, so a formally empty shell has one too.", "In our tests against measurement (in arXiv:1505.05245 and arXiv:2007.11150), r²SCAN put the d states of Zn and Cd 1.6 to 3.2 eV too high.", "Energies are from the Fermi level, and states are counted down to −12 eV, or −17 for Zn 3d and C 2p. A shell may have gaps between its marks, so its centre is a mean and needn't be a level. Weight in a distant band can pull a mark far out, and the centre too.", "Densities of states are of both spins, and are converged to about 5%, except beside narrow peaks and in dips. Those at the Fermi level are averaged over about 0.1 eV, so beside a steep edge they take in its tail.", "The rest of the states lies in shells that aren't named, such as most elements' outer s, or in no orbital, as between the atoms. Most metals' empty p shells aren't projected on, so their neighbours' counts and shares take in part of that weight.", "The remaining notes are on the crystal's structure and ground state.", "r²SCAN puts the magnetic metals Cr, Fe and Co too low in energy beside many of their compounds, so one that has been made can seem unstable, most of all where that element is among its competing phases.", "r²SCAN can give a metal moments that are too large, or that the real one lacks, and can choose the wrong order."], "values": {"filled_shells": {"Fe 3d": {"electrons_per_atom": 6.6, "centre_eV": -3.26, "lower_mark_eV": -5.4, "upper_mark_eV": -1.4}, "Co 3d": {"electrons_per_atom": 7.9, "centre_eV": -2.23, "lower_mark_eV": -4.6, "upper_mark_eV": -0.7}, "Zn 3d": {"electrons_per_atom": 10.0, "centre_eV": -7.23, "lower_mark_eV": -7.5, "upper_mark_eV": -6.6}, "C 2p": {"electrons_per_atom": 3.6, "centre_eV": -5.55, "lower_mark_eV": -7.7, "upper_mark_eV": -1.9}}, "states_at_the_fermi_level_per_eV_per_atom": 0.26, "mean_states_per_eV_per_atom_in_ranges_from_the_fermi_level": {"−1.5 to 0 eV": 0.84, "−0.3 to 0 eV": 0.32, "0 to 0.3 eV": 0.32, "0 to 1.5 eV": 0.72}, "shares_at_the_fermi_level_percent": {"Co 3d": 46, "Fe 3d": 22, "C 2p": 6, "Zn 3d": 1, "the rest": 25}, "states_at_the_fermi_level_per_eV_per_atom_of_its_element": {"Fe 3d": 0.26, "Co 3d": 0.27, "Zn 3d": 0.009, "C 2p": 0.14}}, "structure": {"cell": {"a": 5.557, "c": 6.417}, "sites": [["Fe", "4e", 0, 0, 0.2956], ["Co", "8h", 0.2443, 0.2443, 0], ["Zn", "4d", 0, 0.5, 0.25], ["C", "2a", 0, 0, 0]], "relaxed_in": "r²SCAN", "starting_structure": "a calculated one from the Alexandria database"}, "ground_state": {"method": "r²SCAN", "program": "our DFT code", "energy_above_hull_meV_per_atom": 147, "magnetic_order": "ferromagnetic"}, "notes_on_the_results": {"notes": ["Within 1.5 eV of the Fermi level the density of states, per eV and atom and averaged over about 0.1 eV, is highest (1.50) at the lower end of that range. Within 1.5 eV of the Fermi level it is lowest (0.26) at the Fermi level."]}, "run_times": {"this_property": ["Our DFT code, r²SCAN single point with density of states (9 atoms, 9×9×9 k-mesh, 17×17×17 k-mesh for the density of states, spin-polarised): 44 s on 16 vCPUs (AMD EPYC)."]}}